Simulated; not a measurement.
{"formula": "Cu2Al", "space_group": "Cmcm", "property": "optical response and colour of a metal", "method": {"name": "r²SCAN", "program": "dft", "known_error": "In our tests on 21 metals, its reflectance near 633 nm missed the measured one by 4 percentage points in the median, but by 19 to 28 in copper, TiN and AuAl₂, and in an earlier test by 38 in VN."}, "notes": ["The spectrum is that of independent particles, without local fields or spin–orbit coupling. The free electrons' damping isn't calculated, but taken as 0.1 eV. The transitions between bands are smeared by 0.1 eV, and their lifetimes, which would smooth peaks and dips, are left out.", "A reflectance is a flat surface's at normal incidence, and the colour is that of its mirror reflection in daylight. They and ε are means over polarisations. The film is free-standing and has that mean ε, and the sunlight is AM1.5G. The sphere is far smaller than the wavelength, and a value for a range is a mean over photon energy. The dip is the lowest clear local minimum from 390 to 750 nm, and its place is only rough.", "r²SCAN puts the filled d bands of Cu too high, so any transitions from them begin too low, in a true metal by some tenths of an eV.", "The lowest plasmon is taken as the first energy at which ε₁ rises through zero with an ε₂ under 2, or under 5 if that zero is sharp. The strongest peak of energy loss can lie far higher. Over 8 eV ε₁ often grazes zero, so the plasmon can be many eV wide, and another zero could have counted. Its energy hasn't been tested against measurement."], "caution": "The crystal's structure or ground state is in some doubt; see the notes after the results.", "values": {"unscreened_plasma_energy_of_free_electrons_eV": 7.85, "least_unscreened_plasma_energy_over_polarisations_eV": 7.61, "polarisation_of_plasmon_and_onset": "none, as they are those of the mean ε", "lowest_plasmon_eV": 15.6, "interband_onset_eV": null, "reflectance_percent": {"450 nm": 57, "550 nm": 49, "633 nm": 43, "650 nm": 46}, "permittivity_at_633_nm": {"ε1": -1.5, "ε2": 10}, "dip_in_reflectance": {"wavelength_nm": 620, "reflectance_percent": 42}, "interband_ε2": {"0.5 eV": 38, "0.75 eV": 23, "1 eV": 12, "1.25 eV": 7.4, "1.5 eV": 7.0, "2 eV": 10, "3 eV": 17, "5 eV": 6.3}, "plasmonic_quality_−ε1/ε2_at_633_nm": 0.14, "colour_CIELAB": {"L*": 75, "a*": -2, "b*": -8, "C*": 8}, "sunlight_absorbed_by_an_opaque_piece_percent": 30, "daylight_through_a_10_nm_film_percent": 29, "width_of_hyperbolic_range_eV": 0.0, "absorption_of_a_small_sphere_in_water_um2_per_um3": {"400 to 700 nm": 17, "700 to 1350 nm": 4.3}, "mean_interband_ε2_from_800_to_2500_nm": 15}, "structure": {"cell": {"a": 2.842, "b": 12.664, "c": 4.12}, "sites": [["Cu", "4c", 0, 0.0661, 0.25], ["Cu", "4c", 0, 0.7313, 0.25], ["Al", "4c", 0, 0.399, 0.25]], "relaxed_in": "r²SCAN", "starting_structure": "a calculated one from the Alexandria database"}, "ground_state": {"method": "r²SCAN", "program": "dft", "energy_above_hull_meV_per_atom": 14, "magnetic_order": "none"}, "notes_on_the_results": {"notes": ["The free electrons' plasma energy is 7.85 eV (7.6 along a, 7.6 along b and 8.3 along c). The mean ε₁ first rises through zero at 2.02 eV, but with an ε₂ of 11 that is too damped to count as a plasmon. The lowest zero that is sharp, or has little loss, is the plasmon at 15.60 eV.", "Up to 8 eV, the mean ε₂ of the transitions between bands has a local peak of 19 at 2.7 eV. It is already over 1 at 0.3 eV, the lowest energy that is looked at, so no onset is given. A clear window, in which it stays under 1 just above the plasmon, is looked for only where the plasmon lies under 5 eV.", "At 633 nm, by axis, ε is 1.4 + 6.0i along a, −5.2 + 16i along b and −0.70 + 8.2i along c. Depending on the polarisation, it reflects 30% along a, 58% along b and 41% along c, a contrast of 28 points.", "Between 0.5 and 5 eV, a small sphere of it in water absorbs with its most prominent peak at 1.84 eV, where its cross-section for each volume is 29 μm² per μm³ and ε is −3.6 + 4.3i for the polarisation that absorbs most. By 5 eV that cross-section has risen further, to 83. The sphere's plasmon needs ε₁ near −3.5 and a small ε₂.", "From 1.93 eV to 2.58 eV, ε₁ is negative for one polarisation and positive for another. But to count as hyperbolic it has to be larger in size than ε₂ in both, and no such range is 0.05 eV wide. Within that stretch it comes nearest at 1.97 eV, where ε is 1.9 + 6.3i along a, −5.0 + 16i along b and −0.40 + 8.4i along c.", "The remaining notes are on the crystal's structure and ground state.", "The crystal's relaxation moved far from the starting structure.", "Another structure of this formula, one built by analogy with a form of Ag₂Al, in space group Cmcm too but with its atoms arranged differently, lies 6 meV per atom below the crystal."]}, "run_times": {"this_property": ["r²SCAN single point with independent-particle optics (6 atoms, 900 k-points, 450-point k-mesh for the optics, 67 bands, k·p interpolation between the k-points): 77 s on 4 vCPUs (Intel Xeon)."]}}